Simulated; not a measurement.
{"formula": "CrPd14Te", "space_group": "P4/mmm", "property": "magnetic ground state among collinear orders", "method": {"name": "r²SCAN", "program": "dft", "known_error": "On metals of V to Ni other than oxides and halides in our tests, it told rightly whether a magnet has a net moment or is an antiferromagnet in 82 of 96, made strong magnets' net moments 14% too large on average, and gave moments to 13 of 22 that have no magnetic order. Its competing phases and elements may have used any of our builds. Put on one zero, their energies agreed within 0.13 meV per atom in nine of ten, but about one magnetic run in fifty ended in another state."}, "notes": ["The moments are spins alone, and a site's is that within a sphere whose radius is about 0.4 of its atom's shortest bond.", "A label such as Pd1 counts that element's sites, in the structure's order.", "The values with spin–orbit coupling rest on a further run, with no atom moved and the spins started along c. All the others leave it out.", "The polarisation is averaged over about 0.1 eV.", "Moments that are too large can reverse the polarisation's sign, as they do in iron.", "In our tests r²SCAN made most magnetic metals' net moments too large, a few by over half. A weak moment can be several times too large, and even a large one may not be real."], "caution": "Some of these results are doubtful; see the notes after them.", "values": {"magnetic_order": "ferromagnetic", "kind_of_order_is_decided_in_this_method": false, "net_moment_μB_per_formula_unit": 2.82, "magnetisation_T": 0.13, "site_moments_μB": {"Cr": 3.38, "Pd1": 0.06, "Pd2": -0.21, "Pd3": -0.09, "Pd5": -0.07}, "spin_polarisation_at_fermi_level_percent": 31, "with_spin_orbit": {"sizes_of_spin_moments_μB": {"Cr": 3.39, "Pd": {"from": 0.04, "to": 0.23}}, "net_spin_moment_μB_per_formula_unit": 2.82}, "without_it_on_the_same_k_points": {"sizes_of_spin_moments_μB": {"Cr": 3.39, "Pd": {"from": 0.05, "to": 0.23}}, "net_spin_moment_μB_per_formula_unit": 2.69}, "list_of_orders": [{"order": "spins opposed in half of the Cr–Cr pairs at 5.61 Å and none at 7.76 Å", "energy_meV_per_magnetic_atom": 0.0}, {"order": "parallel spins", "energy_meV_per_magnetic_atom": 0}, {"order": "spins opposed in half of the Cr–Cr pairs at 5.61 Å and all at 7.76 Å", "energy_meV_per_magnetic_atom": 6.6}, {"order": "spins opposed in all of the Cr–Cr pairs at 5.61 Å and none at 7.76 Å", "energy_meV_per_magnetic_atom": 9.8}]}, "structure": {"cell": {"a": 5.608, "c": 7.757}, "sites": [["Cr", "1a", 0, 0, 0], ["Pd", "1b", 0, 0, 0.5], ["Pd", "1d", 0.5, 0.5, 0.5], ["Pd", "2e", 0, 0.5, 0.5], ["Pd", "2f", 0, 0.5, 0], ["Pd", "8r", 0.2475, 0.2475, 0.249], ["Te", "1c", 0.5, 0.5, 0]], "relaxed_in": "r²SCAN", "starting_structure": "a calculated one from the Alexandria database"}, "ground_state": {"method": "r²SCAN", "program": "dft", "energy_above_hull_meV_per_atom": 25}, "notes_on_the_results": {"notes": ["By their coarse meshes of k-points, the list's energies can be several meV off.", "The magnetic order is undecided, since the lowest states are too close to rank with confidence. One of them has opposed spins and no net moment, and the values are for another.", "This is the lowest state found from seven collinear starts. The list's distances and energies, per Cr, are from rougher runs with fewer k-points, on the structure relaxed from parallel spins. With the two compared states relaxed and with the full k-points, the best other state lies 1.4 meV per Cr higher. The list leaves out further states, from +10.9 up."]}}